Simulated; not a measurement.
{"formula": "MnGa2", "space_group": "P4/mmm", "property": "orbital make-up of the electronic states", "method": {"name": "r²SCAN, with Löwdin's projections of the states", "program": "our DFT code", "known_error": "In our tests on 61 crystals, our DFT code and VASP agreed within 0.05 eV on a centre and 1 point on a share nine times in ten, but another choice of orbitals often changes a share by 10 to 60% of itself, and typically moves a centre by 0.1 eV, or by 0.3 for an early metal's d and 0.7 for a metal's p."}, "notes": ["Our DFT code projects the states on free atoms' orbitals, made orthogonal by Löwdin's method, and our own script averages over energy, so counts and shares are approximate.", "A shell's centre is the mean energy of the middle 80% of its filled states, over all its element's atoms, and its marks are the means around their 10% and 90% points. Its count includes its share of the bonds, so a formally empty shell has one too.", "Energies are from the Fermi level, and states are counted down to −12 eV, or −17 for Ga 4s and Ga 4p. A shell may have gaps between its marks, so its centre is a mean and needn't be a level. Weight in a distant band can pull a mark far out, and the centre too.", "Densities of states are of both spins, and are converged to about 5%, except beside narrow peaks and in dips. Those at the Fermi level are averaged over about 0.1 eV, so beside a steep edge they take in its tail.", "The rest of the states lies in shells that aren't named, such as most elements' outer s, or in no orbital, as between the atoms. Most metals' empty p shells aren't projected on, so their neighbours' counts and shares take in part of that weight.", "The remaining notes are on the crystal's structure and ground state.", "r²SCAN can give a metal moments that are too large, or that the real one lacks, and can choose the wrong order."], "values": {"filled_shells": {"Mn 3d": {"electrons_per_atom": 5.9, "centre_eV": -2.21, "lower_mark_eV": -4.2, "upper_mark_eV": -0.6}, "Ga 4s": {"electrons_per_atom": 1.1, "centre_eV": -6.74, "lower_mark_eV": -9.7, "upper_mark_eV": -3.1}, "Ga 4p": {"electrons_per_atom": 2.1, "centre_eV": -3.6, "lower_mark_eV": -8.1, "upper_mark_eV": -0.8}}, "states_at_the_fermi_level_per_eV_per_atom": 0.5, "mean_states_per_eV_per_atom_in_ranges_from_the_fermi_level": {"−1.5 to 0 eV": 0.56, "−0.3 to 0 eV": 0.54, "0 to 0.3 eV": 0.47, "0 to 1.5 eV": 0.37}, "shares_at_the_fermi_level_percent": {"Mn 3d": 65, "Ga 4p": 30, "Ga 4s": 2, "the rest": 4}, "states_at_the_fermi_level_per_eV_per_atom_of_its_element": {"Mn 3d": 0.98, "Ga 4s": 0.012, "Ga 4p": 0.22}}, "structure": {"cell": {"a": 4.315, "c": 2.627}, "sites": [["Mn", "1a", 0, 0, 0], ["Ga", "2e", 0, 0.5, 0.5]], "relaxed_in": "r²SCAN", "starting_structure": "a calculated one from the Alexandria database"}, "ground_state": {"method": "r²SCAN", "program": "our DFT code", "energy_above_hull_meV_per_atom": 19, "magnetic_order": "antiferromagnetic"}, "notes_on_the_results": {"notes": ["Within 1.5 eV of the Fermi level the density of states, per eV and atom and averaged over about 0.1 eV, is highest (0.79) at −1.45 eV. Within 1.5 eV of the Fermi level it is lowest (0.15) at +0.85 eV."]}, "run_times": {"this_property": ["Our DFT code, r²SCAN single point with density of states (6 atoms, 468 k-points, 3,025-point k-mesh for the density of states, spin-polarised): 22 s on 16 vCPUs (AMD EPYC)."]}}